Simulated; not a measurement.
{"formula": "Zr4PdSn", "space_group": "P4/mcc", "property": "plasma frequency and Fermi velocity", "method": {"name": "r²SCAN", "program": "The DFT code and BoltzTraP2 26.3.1", "known_error": "In our tests on 28 metals, its plasma frequencies missed the measured ones by 13% in the median and were mostly too high, most of all in the magnets Fe and FeSn, at 1.7 and 2.6 times the measured."}, "notes": ["BoltzTraP2 interpolated the bands from 1320 irreducible k-points. The sums over the Fermi surface are at 300 K, without spin–orbit coupling. The plasma frequency is Drude's, unscreened. All electrons are taken to have one mean free path λ, which isn't calculated. Correlations that make electrons heavier are left out."], "values": {"plasma_frequency_eV": 2.83, "rms_fermi_velocity_1e5_m_per_s": 2.56, "resistivity_times_mean_free_path_1e-16_ohm_m2": 17.8, "lowest_plasma_frequency_eV": 2.21, "highest_plasma_frequency_eV": 3.76, "resistivity_times_mean_free_path_along_best_axis_1e-16_ohm_m2": 11.5, "resistivity_times_mean_free_path_along_worst_axis_1e-16_ohm_m2": 24.5}, "structure": {"cell": {"a": 6.806, "c": 5.611}, "sites": [["Zr", "8m", 0.1455, 0.3361, 0], ["Pd", "2a", 0, 0, 0.25], ["Sn", "2c", 0.5, 0.5, 0.25]], "relaxed_in": "r²SCAN", "starting_structure": "a calculated one from the Alexandria database"}, "ground_state": {"method": "r²SCAN", "program": "dft", "energy_above_hull_meV_per_atom": 79, "magnetic_order": "none"}, "notes_on_the_results": {"notes": ["The plasma frequency is 2.21 eV in the ab plane and 3.76 along c, with a root mean square of 2.83. On their own k-mesh, these sums have 1.01 states per eV and atom at the Fermi level.", "The resistivity times λ is 24.5 × 10⁻¹⁶ Ω m² in the ab plane and 11.5 along c, with a harmonic mean of 17.8."]}, "run_times": {"this_property": ["r²SCAN single point with band energies (12 atoms, 160 k-points, bands at 42 k-points): 30 s on 4 vCPUs (Intel Xeon).", "r²SCAN single point with band energies, 9 runs (12 atoms, 160 k-points): from 16 s (bands at 90 k-points) to 54 s (bands at 660 k-points) on 16 vCPUs (Intel Xeon), summing to 4.8 min.", "BoltzTraP2, band interpolation and Boltzmann transport, 5 runs (12 atoms, 9 bands): from 3 s (42 irreducible k-points) to 15 s (1,320 irreducible k-points) on 4 vCPUs (AMD EPYC), summing to 30 s.", "Together these used 80 vCPU-minutes."]}}